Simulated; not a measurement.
{"formula": "K2CrO4", "space_group": "Pnma", "property": "the optical frequencies, with the atoms that move in each", "method": {"name": "lattice dynamics at Γ, starting from the crystal as relaxed in HSE06", "program": "our DFT code", "run_in": "HSE06", "as_run": ["Our DFT code calculated the vibrations at Γ by perturbation theory in HSE06, for the relaxed crystal. The force constants come from a coarser k-mesh than usual, and are corrected by the change that r²SCAN shows between the two."], "in_general": "The harmonic frequencies at the zone centre of the primitive cell are calculated in the ground state's own method and magnetic order, for a metal or an insulator. They leave out the longitudinal shift, anharmonicity and the rest of the zone, so they can't show that a crystal is stable. Against 15 or more crystals' measurements, r²SCAN's and HSE06's highest frequency was typically 2 or 3% off, more if soft. Our DFT code gives the force constants, or VASP the forces on displaced atoms, from which our own scripts take them. The scripts impose the crystal's symmetry and the acoustic sum rule, and find the modes."}, "notes": ["Our DFT code calculated the vibrations at Γ by perturbation theory in HSE06, for the relaxed crystal. The force constants come from a coarser k-mesh than usual, and are corrected by the change that r²SCAN shows between the two."], "caution": "Some of these results are doubtful; see the notes after them.", "structure": {"cell": {"a": 7.684, "b": 5.981, "c": 10.47}, "sites": [["K", "4c", 0.0017, 0.25, 0.2009], ["K", "4c", 0.3327, 0.25, 0.9237], ["Cr", "4c", 0.2753, 0.25, 0.5821], ["O", "4c", 0.1894, 0.25, 0.4392], ["O", "4c", 0.4853, 0.25, 0.572], ["O", "8d", 0.2102, 0.0276, 0.658]], "relaxed_in": "HSE06", "starting_structure": "a measured one from the Crystallography Open Database"}, "values": {"lowest_optical_vibration_at_Γ_in_cm⁻¹": -28, "highest_vibration_at_Γ_without_the_longitudinal_shift_in_cm⁻¹": 992}, "notes_on_the_results": {"notes": ["Optical vibrations at Γ in cm⁻¹, each with the element that has the largest share of its kinetic energy: 28i (57% O), 9 (91% O), 31 (63% O), 35 (94% O), 44 (64% O), 51 (61% O), 55 (42% K), 60 (67% O), 66 (73% K), 66 (57% O), 74 (71% O), 79 (86% K), 80 (81% K), 81 (60% K), 82 (44% K), 85 (41% K), 86 (62% K), 92 (42% K), 94 (57% K), 95 (46% O), 98 (52% K), 100 (57% O), 100 (46% O), 101 (66% K), 102 (82% O), 107 (53% K), 109 (76% O), 110 (67% O), 114 (58% O), 119 (62% K), 121 (60% K), 128 (87% K), 129 (68% K), 133 (50% O), 133 (72% K), 133 (56% K), 134 (71% K), 134 (71% K), 140 (68% K), 145 (71% K), 147 (69% K), 148 (57% K), 151 (69% K), 161 (100% K), 167 (94% K), 359 (100% O), 360 (100% O), 364 (100% O), 365 (100% O), 365 (100% O), 370 (100% O), 370 (100% O), 373 (99% O), 404 (77% O), 407 (76% O), 408 (78% O), 409 (78% O), 410 (79% O), 410 (76% O), 412 (79% O), 418 (79% O), 419 (80% O), 421 (78% O), 421 (81% O), 426 (78% O), 917 (67% O), 925 (72% O), 933 (65% O), 934 (77% O), 934 (65% O), 934 (85% O), 936 (65% O), 938 (65% O), 947 (89% O), 948 (96% O), 953 (89% O), 961 (80% O), 972 (67% O), 976 (71% O), 989 (66% O), 992 (69% O). In a polar crystal these are the transverse frequencies.", "An imaginary frequency means that in HSE06 the crystal would distort along that vibration. Moving the atoms along the vibration at 28i cm⁻¹ would lower the space group to P2_12_12_1.", "By site, the lowest vibration's kinetic energy is 37% O2, 20% O3, 18% K2, 14% K1 and 11% Cr.", "With an imaginary vibration, no element's frequency in step with its copies is given, nor the root mean square of all."], "on_the_method": {"caveats": ["An imaginary frequency means that in HSE06 the crystal would distort along that vibration."]}}, "run_times": {"this_calculation": ["Our DFT code, HSE06 DFPT Γ-point phonons with their ground state (28 atoms, 12 k-points): 28 min on 32 vCPUs (AMD EPYC).", "Our DFT code, r²SCAN DFPT Γ-point phonons with their ground state, 2 runs (28 atoms): 8.2 min (24 k-points) and 9.0 min (12 k-points) on 16 vCPUs (AMD EPYC).", "Together these used 19 vCPU-hours."]}}